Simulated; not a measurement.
{"series": "CH4* → CH3* + H* on Mo(321)", "what_changes": "the layer that covers the face", "about": "These values are gathered from the members' own records, and the series may have further members that aren't given here. A pair of members is compared in the methods that have both. The methods disagree on it if two put it in opposite orders, each by more than any stated margin, and it's otherwise too close to tell if one is within that margin. Signs are counted likewise. A percentage is null where the mean size is within the margin. Agreement between methods doesn't show that they're right.", "quantities": [{"quantity": "the top above the free molecule, in eV", "methods_and_checks": ["Plane-wave PAW DFT. rev-vdW-DF2 made the structures and vibrations, from starts that learned potentials proposed, and r²SCAN+rVV10, optB88-vdW and RPBE are single points on those structures. optB88-vdW is close kin to rev-vdW-DF2, so their agreement shows little. RPBE has no dispersion, so it binds large fragments too weakly, to the slab and to each other. A star marks what is adsorbed. Energies are electronic, with no zero-point energy unless they say so. PET-MAD ran with D3 dispersion. A covered cell keeps its whole layer, and no barrier to getting through that is counted. Against 15 barriers of small molecules on Ru, Rh, Ir and NiAl, derived from measurements (three are those of functionals that match molecular beams, one of them RPBE), the mean absolute error was 0.41 eV (46% of the mean size) in rev-vdW-DF2, 0.50 (55%) in r²SCAN+rVV10, 0.35 (39%) in optB88-vdW and 0.16 (18%) in RPBE. On average rev-vdW-DF2 put the 7 from the gas 0.56 eV (77%) too low, the 5 splittings on the surface 0.29 eV (31%) too low and the 3 recombinations 0.28 eV (22%) too high. In rev-vdW-DF2, 29 differences between them of over 0.2 eV (0.87 on average) were 58% off, and 86% had the right sign. So rev-vdW-DF2 missed our pass mark (0.2 eV and 25%, with differences under 50% off and 85% right in sign). RPBE met it. Trends between faces are barely tested. No measured case had a halogen, a precursor or a large ligand, or was on Mo or a silicide. That check is of clean faces. Among spectators only two values were checked, water's binding among O on Ru and CO's barrier to burning among O on Rh (with 0.44 of a layer, against the measured 0.5), and the mean absolute error was 0.18 eV (20% of the mean size) in rev-vdW-DF2, 0.33 (37%) in r²SCAN+rVV10, 0.18 (21%) in optB88-vdW and 0.27 (30%) in RPBE. These are too few for a pass."], "members": [{"member": "none", "rev-vdW-DF2": 0.3, "r²SCAN+rVV10": 0.16, "optB88-vdW": 0.37, "RPBE": 0.78}, {"member": "C*, 6 in the cell, or 5.4 a nm²", "note": "Its own record lists doubts. ", "rev-vdW-DF2": -0.02, "r²SCAN+rVV10": -0.14, "optB88-vdW": 0.01, "RPBE": 0.38}, {"member": "CH3*, 8 in the cell, or 7.2 a nm²", "note": "Its own record lists doubts.", "rev-vdW-DF2": 0.79, "r²SCAN+rVV10": 0.73, "optB88-vdW": 0.89, "RPBE": 1.67}], "agreement": {"margin": 0.05, "all methods but RPBE": {"on_each_member's_sign": {"agree": 2, "disagree": 0, "too_close_to_tell": 1}, "on_each_pair's_order": {"agree": 3, "disagree": 0}}, "all methods": {"on_each_member's_sign": {"agree": 2, "disagree": 1}, "on_each_pair's_order": {"agree": 3, "disagree": 0}}, "r²SCAN+rVV10 against rev-vdW-DF2": {"on_each_member's_sign": {"agree": 2, "disagree": 0, "too_close_to_tell": 1}, "on_each_pair's_order": {"agree": 3, "disagree": 0}, "mean_difference": -0.107, "mean_absolute_difference_as_percent_of_the_mean_size": 28.8, "mean_absolute_difference_in_changes_between_members_as_percent_of_their_mean_size": 9.9}, "optB88-vdW against rev-vdW-DF2": {"on_each_member's_sign": {"agree": 2, "disagree": 0, "too_close_to_tell": 1}, "on_each_pair's_order": {"agree": 3, "disagree": 0}, "mean_difference": 0.0667, "mean_absolute_difference_as_percent_of_the_mean_size": 18.0, "mean_absolute_difference_in_changes_between_members_as_percent_of_their_mean_size": 8.6}, "RPBE against rev-vdW-DF2": {"on_each_member's_sign": {"agree": 2, "disagree": 0, "too_close_to_tell": 1}, "on_each_pair's_order": {"agree": 3, "disagree": 0}, "mean_difference": 0.587, "mean_absolute_difference_as_percent_of_the_mean_size": 158.6, "mean_absolute_difference_in_changes_between_members_as_percent_of_their_mean_size": 59.3}}}]}